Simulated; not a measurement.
{"formula": "In2SiSeS2", "space_group": "C2/m", "property": "effective masses", "method": {"name": "r²SCAN+rVV10 without spin–orbit coupling or phonons, as the bare bands' conductivity masses, averaged over each edge's carriers at 300 K", "program": "The DFT code and BoltzTraP2 26.3.1", "known_error": "In our tests against HSE06 with spin–orbit coupling, r²SCAN's mean masses were 8% off for the electrons of 12 semiconductors and 13% off for the holes of nine, which were mostly too light."}, "notes": ["A carrier's mass is the harmonic mean over directions.", "The distance to the next band is the least at one k-point, among the states within 0.1 eV of the edge.", "Coordinates of k are in the reciprocal axes of the conventional cell."], "caution": "The crystal's structure or ground state is in some doubt; see the notes after the results.", "values": {"electron_mass_mₑ": 0.55, "electron_masses_by_direction_mₑ": {"at 15° from c": 0.36, "at 15° from the normal to the bc plane": 0.7, "along b": 0.81}, "electron_density_of_states_mass_mₑ": 1.2, "effective_density_of_conduction_states_at_300_K_per_cm3": 3.2e+19, "conduction_bottom_at": "near k = (0, 0.56, 0)", "distance_to_the_next_conduction_band_eV": 0.33, "hole_mass_mₑ": 0.55, "hole_masses_by_direction_mₑ": {"along b": 0.24, "at 8° from c": 0.92, "at 8° from the normal to the bc plane": 4.1}, "hole_density_of_states_mass_mₑ": 1.8, "effective_density_of_valence_states_at_300_K_per_cm3": 5.8e+19, "valence_top_at": "near k = (0.14, 0.51, −0.03)", "distance_to_the_next_valence_band_eV": 0.28}, "structure": {"cell": {"a": 12.191, "b": 6.581, "c": 9.12, "beta": 121.09}, "sites": [["In", "4i", 0.1176, 0, 0.4053], ["In", "4i", 0.2938, 0, 0.1717], ["Si", "4i", 0.3899, 0, 0.8285], ["Se", "4i", 0.4097, 0, 0.5965], ["S", "4g", 0, 0.2542, 0], ["S", "4i", 0.1981, 0, 0.7644]], "relaxed_in": "r²SCAN+rVV10", "starting_structure": "a calculated one from the Open Quantum Materials Database"}, "ground_state": {"method": "r²SCAN+rVV10", "program": "dft", "energy_above_hull_meV_per_atom": 132, "magnetic_order": "none"}, "notes_on_the_results": {"notes": ["The remaining notes are on the crystal's structure and ground state.", "At its size, the gap in r²SCAN+rVV10 is typically 20 to 40% too narrow, by our tests, and can be under half the real one."]}, "run_times": {"this_property": ["r²SCAN+rVV10 single point with band energies, 6 runs (12 atoms, 36 k-points): from 8 s (bands at 105 k-points) to 20 s (bands at 320 k-points) on 16 vCPUs, summing to 83 s.", "r²SCAN+rVV10 single point with band energies (12 atoms, 36 k-points, bands at 2 k-points): 9 s on 4 vCPUs (AMD EPYC).", "BoltzTraP2, band interpolation and Boltzmann transport (12 atoms, 4 bands, 667 irreducible k-points): 29 s on 4 vCPUs (AMD EPYC).", "Together these used 25 vCPU-minutes."]}}